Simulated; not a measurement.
{"formula": "Nb8Fe2PdSb4", "space_group": "I-42m", "property": "magnetic ordering temperature, exchange couplings and magnons", "method": {"name": "r²SCAN linear response, with a classical Monte Carlo", "program": "The DFT code and UppASD 6.0.2"}, "notes": ["The spins are turned slightly, with all the electrons free to relax, and the energy is mapped on E = −Σ J e·e over pairs of unit vectors, so a positive J favours parallel spins.", "The Curie–Weiss temperature is much rougher than an ordering temperature, and can have the wrong sign where couplings compete.", "A coupling's neighbours are the number of such pairs that an atom of its first site has, on average.", "The values leave out spin–orbit coupling.", "The remaining notes are on the crystal's structure and ground state.", "r²SCAN puts the magnetic metals Cr, Fe and Co too low in energy beside many of their compounds, so one that has been made can seem unstable, most of all where that element is among its competing phases.", "r²SCAN can give a metal moments that are too large, or that the real one lacks, and can choose the wrong order."], "caution": "Some of these results are doubtful; see the notes after them.", "structure": {"cell": {"a": 10.552, "c": 4.961}, "sites": [["Nb", "16j", 0.0819, 0.2944, 0.2432], ["Fe", "4c", 0, 0.5, 0], ["Pd", "2a", 0, 0, 0], ["Sb", "8i", 0.1508, 0.1508, 0.7255]], "relaxed_in": "r²SCAN", "starting_structure": "a calculated one from the Alexandria database"}, "values": {"neel_temperature_K": 283, "mean_field_temperature_K": 354, "curie_weiss_temperature_K": -181, "model_keeps_the_order": true, "magnon_bandwidth_meV": 91, "fastest_magnon_speed_km_per_s": 38, "mean_spins_with_what_they_induce_μB": {"Fe": 2.85}, "chief_couplings": [{"pair": "Fe–Fe", "distance_Å": 2.48, "neighbours": 2, "spins": "opposed", "J_meV": -17.3}, {"pair": "Fe–Fe", "distance_Å": 4.96, "neighbours": 2, "spins": "parallel", "J_meV": -6.4}, {"pair": "Fe–Fe", "distance_Å": 7.46, "neighbours": 4, "spins": "opposed", "J_meV": -5.7}, {"pair": "Fe–Fe", "distance_Å": 7.86, "neighbours": 8, "spins": "parallel", "J_meV": 3.2}, {"pair": "Fe–Fe", "distance_Å": 8.96, "neighbours": 8, "spins": "opposed", "J_meV": -2.0}, {"pair": "Fe–Fe", "distance_Å": 9.92, "neighbours": 2, "spins": "parallel", "J_meV": 5.0}]}, "ground_state": {"method": "r²SCAN", "program": "dft", "energy_above_hull_meV_per_atom": 56, "magnetic_order": "antiferromagnetic"}, "notes_on_the_results": {"notes": ["With all its spins parallel, the crystal lies 13 meV per spin above this order in r²SCAN, which is far less than in the model. So its spins don't follow the model, and none of these values can be relied on.", "In this calculation it is a metal.", "All of one atom's couplings add up to: Fe +91.4 meV. In such a sum each counts as positive where it favours this order. The model fades them out between 12 and 24 Å, and each sum is of the faded ones, though the chief couplings are given whole. In the model, parallel spins lie 69 meV per spin above this order, with the structure held.", "In the model this order is stable against every small turn, so no spiral, canting or other order lies lower.", "The magnons are from linear spin-wave theory without anisotropy. The long waves' speed in the slowest direction couldn't be settled. The higher magnons would be broadened by the electrons' spin flips.", "The response is on a k-mesh of 360 points, with a smearing of 0.1 eV.", "A metal's distant couplings converge slowly. In our test on 142 metals of up to 16 atoms, by the force theorem, a k-mesh 1.5 times as fine, with the couplings faded out by 36 Å, changed the mean-field temperature by a median 1%. It changed those stiffnesses and magnon speeds that we would give as values by a median 3%, and one in ten by over 14%, and it reversed the order's stability against small turns in 9 of the metals.", "The remaining notes are on the crystal's structure and ground state.", "Against the structure on which the magnetic orders were first compared, the lowest one's relaxation strains the crystal by up to 1.4%."]}, "run_times": {"this_property": ["r²SCAN single point (15 atoms, 81 k-points, spin-polarised, light settings): 21 s on 4 vCPUs (AMD EPYC).", "r²SCAN single point with exchange couplings (15 atoms, 360 k-points, spin-polarised): 8.8 min on 16 vCPUs (Intel Xeon).", "UppASD, classical Heisenberg Monte Carlo temperature scan with the model's ground state and spin waves (2 spins and 414 couplings per cell, supercells of some thousands of spins): 6.4 min on 2 vCPUs (Intel Xeon).", "Together these used 2.6 vCPU-hours."]}}